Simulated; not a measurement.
{"formula": "BaCaZnAs2", "space_group": "Cmc2_1", "property": "lattice thermal conductivity", "of": {"temperature_K": 600}, "method": {"name": "the phonons' Boltzmann equation with three-phonon, four-phonon and isotope scattering, and wave-like tunnelling between branches, on forces from r²SCAN+rVV10", "program": "The DFT code, phono3py 4.13 and FourPhonon 1.3, with our own scripts for the force constants", "known_error": "In our test of r²SCAN near 300 K on 7 crystals with such strongly damped phonons, it was typically a factor of 1.4 from the measured value, and mostly too low."}, "notes": ["The crystal is taken as perfectly ordered, and any mixing of its elements on one kind of site, as in a solid solution, would usually lower the conductivity, and greatly if their masses differ widely.", "The conductivity is a mean over directions, for the perfect lattice as it is at 0 K, whether or not that survives to this temperature.", "The force constants were fitted to the forces in 142 randomly displaced supercells, with Born charges found by perturbation theory with r²SCAN.", "The strongest bonds set the cubic forces' share, which says little of a loosely held atom.", "The carriers' medians are weighted by the heat that each mode carries, and that of the free path needn't be the product of the other two. These medians follow whichever modes still carry the heat, so more scattering can raise them.", "Branches are counted from the lowest at each wavevector.", "The phonons' mesh has 810 wavevectors, and a listed mode's share of the heat is that of all its equivalent wavevectors together. The modes nearest Γ also stand for the longer waves that the mesh misses, so their shares, and those of the lowest frequencies, depend on the mesh.", "Tunnelling between branches is in the conductivity, and is left out of the shares of the heat and of the medians.", "An element's sites are numbered in the order in which the structure lists them.", "Wavevectors q are in the reciprocal axes of the conventional cell. After ≡ comes the shortest equivalent one."], "caution": "Some of these results are doubtful; see the notes after them.", "values": {"conductivity_W_per_m_K": 1.2, "conductivity_by_axis_W_per_m_K": {"a": 1.6, "b": 0.96, "c": 1.1}, "isotopically_pure_conductivity_W_per_m_K": 1.2, "conductivity_in_100_nm_grains_W_per_m_K": 0.98, "conductivity_by_axis_within_one_100_nm_grain_W_per_m_K": {"a": 1.3, "b": 0.78, "c": 0.87}, "frequency_below_which_heat_is_carried_in_100_nm_grains_cm-1": {"50%": 48, "90%": 136}, "percent_of_heat_by_the_lowest_three_branches_in_100_nm_grains": 67, "lattice_thermal_diffusivity_mm2_per_s": 0.76, "isochoric_heat_capacity_MJ_per_m3_K": 1.56, "heat_carriers": {"median_free_path_nm": 14, "median_speed_km_per_s": 2.1, "median_lifetime_ps": 5.5, "percent_of_heat_capacity_that_carries_half_the_heat": 0.86}, "frequency_below_which_heat_is_carried_cm-1": {"50%": 43, "90%": 127}, "percent_of_heat_by_frequency_cm-1": {"0 to 20": 15, "20 to 40": 32, "40 to 60": 22, "60 to 80": 12, "80 to 100": 5, "100 to 120": 3, "120 to 140": 4, "140 to 160": 2, "160 to 180": 1, "over 180": 4}, "percent_of_heat_by_branch": {"1": 19, "2": 25, "3": 29, "4": 4, "5": 3, "6": 2, "7 to 30": 18}, "modes_that_carry_the_most_heat": [{"branch": 3, "at": "q = (1/15, 0, 0)", "equivalent_wavevectors": 2, "frequency_cm-1": 24, "speed_km_per_s": 4.5, "lifetime_ps": 35, "percent_of_heat": 4.4}, {"branch": 3, "at": "q = (0, 0, 1/9)", "equivalent_wavevectors": 2, "frequency_cm-1": 20, "speed_km_per_s": 3.5, "lifetime_ps": 37, "percent_of_heat": 3.0}, {"branch": 3, "at": "q = (1/15, 1/3, 1/9)", "equivalent_wavevectors": 8, "frequency_cm-1": 43, "speed_km_per_s": 4.2, "lifetime_ps": 6.3, "percent_of_heat": 2.5}, {"branch": 3, "at": "q = (0, 1/3, 1/9)", "equivalent_wavevectors": 4, "frequency_cm-1": 33, "speed_km_per_s": 3.9, "lifetime_ps": 12, "percent_of_heat": 2.4}, {"branch": 3, "at": "q = (1/15, 0, 1/9)", "equivalent_wavevectors": 4, "frequency_cm-1": 31, "speed_km_per_s": 4.0, "lifetime_ps": 12, "percent_of_heat": 2.3}, {"branch": 2, "at": "q = (1/15, 1/3, 1/9)", "equivalent_wavevectors": 8, "frequency_cm-1": 24, "speed_km_per_s": 2.4, "lifetime_ps": 17, "percent_of_heat": 2.3}, {"branch": 3, "at": "q = (0, 1/3, 0)", "equivalent_wavevectors": 2, "frequency_cm-1": 28, "speed_km_per_s": 4.2, "lifetime_ps": 14, "percent_of_heat": 2.1}, {"branch": 1, "at": "q = (1/15, 0, 0)", "equivalent_wavevectors": 2, "frequency_cm-1": 13, "speed_km_per_s": 2.5, "lifetime_ps": 41, "percent_of_heat": 1.6}], "heat_capacity_weighted_anharmonic_linewidth_percent_of_frequency": 4.0, "cubic_forces_at_classical_thermal_displacements_percent_of_harmonic": 26, "four_phonon_percent_of_heat_carrying_phonons_scattering": 11, "tunnelling_percent_of_conductivity": 14}, "structure": {"cell": {"a": 4.327, "b": 17.239, "c": 7.05}, "sites": [["Ba", "4a", 0, 0.2016, 0], ["Ca", "4a", 0, 0.023, 0.2969], ["Zn", "4a", 0, 0.4111, 0.1373], ["As", "4a", 0, 0.1578, 0.5457], ["As", "4a", 0, 0.4442, 0.5086]], "relaxed_in": "r²SCAN+rVV10", "starting_structure": "a guess, made by putting other elements into another crystal's structure, and relaxing or resizing it with learned potentials"}, "ground_state": {"method": "r²SCAN+rVV10", "program": "dft", "energy_above_hull_meV_per_atom": 0, "magnetic_order": "none"}, "notes_on_the_results": {"notes": ["The conductivity would be 11% higher without four-phonon scattering, and unchanged in the relaxation-time approximation.", "Our own correction for the longest sound waves, which phono3py's mesh samples poorly, gives 11% of the conductivity.", "The grains' walls are taken to scatter every phonon. The conductivity in grains includes 0.17 W/(m K) of tunnelling, which was calculated again with the walls' scattering added to the modes' widths. The values by axis within one grain include tunnelling.", "Tunnelling isn't calculated again for the mean values without four-phonon scattering and with one isotope of each element, but is held at 0.17 W/(m K).", "By the fitted force constants, the lowest optical mode at Γ is 65 cm⁻¹, with 72% of its kinetic energy on Ba, 14% on As and 12% on Zn; and the lowest mode of the waves that double the cell, at the zone-boundary point q = (1, 0, 0) ≡ (0, 1, 0), is 36 cm⁻¹, moving the atoms mostly along c, with 48% of its kinetic energy on As (28% on As2 and 19% on As1), 30% on Zn and 14% on Ca. Under 40 cm⁻¹ the fit can be off by tens of cm⁻¹, and can hide a weak instability. A mode can be low because its atoms are heavy, so these shares needn't show which atom is held most loosely.", "At 600 K its phonons are strongly damped. Heat then also shifts their frequencies, which is left out, and can change the value by a third or more.", "A separate calculation of its harmonic spectrum, by frozen waves, found no imaginary mode at its own wavevectors.", "The remaining notes are on the crystal's structure and ground state.", "At its size, the gap in r²SCAN+rVV10 is typically 20 to 40% too narrow, by our tests, and can be under half the real one."]}, "run_times": {"this_property": ["Drawing of randomly displaced supercells: 2 s on 4 vCPUs (AMD EPYC).", "r²SCAN+rVV10 single point, 144 runs: from 5 s (30 atoms, 2×2×2 k-mesh) to 38 s (50 atoms, 24 k-points) on 16 vCPUs (AMD EPYC), summing to 28 min.", "r²SCAN+rVV10 single point, 2 runs (40 atoms, 4 k-points): 24 to 26 s each on 4 vCPUs (Intel Xeon).", "r²SCAN DFPT permittivity and Born charges with their ground state (10 atoms, 120 k-points, further k-points of its own for the field's response): 68 s on 16 vCPUs (AMD EPYC).", "phono3py and FourPhonon, phonon Boltzmann transport with three-phonon scattering and randomly sampled four-phonon processes, after a fit of force constants to given forces (10 atoms, 810 three-phonon q-points): 3.8 min on 16 vCPUs (AMD EPYC).", "Together these used 8.8 vCPU-hours."]}}